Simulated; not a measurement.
{"formula": "MgCdSi2As4", "space_group": "I-4", "property": "phonon spectrum", "method": {"name": "harmonic phonons by finite displacements in r²SCAN", "program": "The DFT code for the forces and phonopy 4.13 for the interpolation, with our own scripts for the force constants and sums", "known_error": "In our tests of r²SCAN on insulators without moments, the highest optical frequency at Γ, without any longitudinal shift, was typically 1.3% from the measured one (91 crystals) and the entropy at 298 K 1.2% (62), with nine in ten within about 6 and 4%, but one soft polar mode was 30% too low."}, "notes": ["The force constants are from frozen waves at 4 distinct wavevectors, on a superlattice that is at least 11 Å across.", "The LO–TO splitting is from Born charges and ε∞ found by perturbation theory with r²SCAN.", "The optical frequencies at Γ are without the shift of the longitudinal modes.", "The sums over the modes are given whether or not the crystal survives to each temperature, and leave out anharmonicity and thermal expansion.", "An instability between the calculated wavevectors could be missed, as could a weak one to a uniform strain.", "The Debye temperature is that of a Debye spectrum with the same mean frequency, and can lie far from the usual one, which rests on the sound waves.", "The dispersion's lines are in the reciprocal axes of the conventional cell, and run from Γ up to the wave that doubles the primitive cell. A point with * is interpolated, which is least sure for the lowest branches, and can make a real mode imaginary. At ζ = 0 the longitudinal modes have their shift for that direction.", "Wavevectors q are in the reciprocal axes of the conventional cell.", "The remaining notes are on the crystal's structure and ground state.", "The gap in r²SCAN is typically 20 to 30% too narrow, by our tests."], "values": {"has_imaginary_modes": false, "highest_frequency_cm-1": 416, "optical_frequencies_at_gamma_cm-1": [65, 65, 82, 130, 131, 131, 177, 182, 182, 195, 204, 220, 280, 288, 288, 364, 371, 371, 386, 390, 390], "highest_longitudinal_frequency_at_gamma_cm-1": 407, "frequencies_at_zone_boundary_cm-1": {"q = (0, 0, 1)": [51, 51, 61, 81, 81, 99, 102, 102, 137, 146, 183, 183, 193, 213, 218, 278, 292, 292, 369, 369, 382, 387, 416, 416], "q = (1/2, 0, 1/2)": [51, 63, 68, 75, 96, 107, 120, 133, 142, 148, 162, 172, 198, 206, 218, 260, 297, 300, 362, 368, 378, 388, 392, 408], "q = (1/2, 1/2, 0)": [52, 52, 55, 69, 78, 87, 107, 122, 164, 164, 182, 184, 191, 213, 215, 278, 292, 293, 370, 380, 383, 388, 395, 399]}, "dispersion_cm-1": {"(ζ, 0, 0)": {"ζ = 0": [0, 0, 0, 65, 66, 82, 130, 131, 132, 177, 182, 186, 195, 204, 220, 280, 288, 295, 364, 371, 372, 386, 390, 407], "ζ = 1/4*": [38, 40, 59, 69, 77, 86, 118, 129, 136, 163, 175, 186, 200, 206, 218, 267, 295, 298, 361, 372, 377, 380, 391, 407], "ζ = 1/2*": [53, 62, 65, 81, 97, 108, 114, 129, 138, 149, 167, 175, 195, 207, 217, 260, 298, 301, 362, 372, 376, 386, 391, 409], "ζ = 3/4*": [55, 59, 62, 84, 90, 99, 105, 114, 145, 155, 173, 176, 194, 208, 216, 270, 295, 297, 370, 373, 378, 381, 407, 414], "ζ = 1": [51, 51, 61, 81, 81, 99, 102, 102, 137, 146, 183, 183, 193, 213, 218, 278, 292, 292, 369, 369, 382, 387, 416, 416]}, "(ζ, ζ, 0)": {"ζ = 0": [0, 0, 0, 65, 66, 82, 130, 131, 132, 177, 182, 186, 195, 204, 220, 280, 288, 295, 364, 371, 372, 386, 390, 407], "ζ = 1/8*": [27, 30, 46, 66, 72, 84, 121, 131, 135, 167, 182, 185, 197, 207, 219, 273, 289, 300, 363, 372, 375, 383, 391, 405], "ζ = 1/4*": [47, 53, 62, 69, 87, 93, 111, 124, 133, 160, 181, 182, 201, 208, 216, 269, 291, 302, 363, 373, 380, 382, 395, 400], "ζ = 3/8*": [52, 56, 61, 71, 86, 93, 101, 124, 144, 169, 177, 184, 199, 210, 215, 273, 292, 297, 368, 376, 382, 389, 393, 398], "ζ = 1/2": [52, 52, 55, 69, 78, 87, 107, 122, 164, 164, 182, 184, 191, 213, 215, 278, 292, 293, 370, 380, 383, 388, 395, 399]}, "(0, 0, ζ)": {"ζ = 0": [0, 0, 0, 65, 65, 82, 130, 131, 131, 177, 182, 182, 195, 208, 220, 284, 288, 288, 371, 371, 381, 387, 390, 390], "ζ = 1/4*": [19, 19, 34, 66, 66, 82, 125, 127, 127, 179, 182, 182, 197, 205, 220, 284, 289, 289, 370, 370, 381, 387, 394, 394], "ζ = 1/2*": [37, 37, 58, 68, 68, 88, 115, 119, 119, 179, 183, 183, 194, 204, 219, 282, 290, 290, 370, 370, 382, 387, 404, 404], "ζ = 3/4*": [48, 48, 62, 75, 75, 101, 109, 109, 116, 166, 183, 183, 192, 210, 218, 279, 291, 291, 369, 369, 382, 387, 413, 413], "ζ = 1": [51, 51, 61, 81, 81, 99, 102, 102, 137, 146, 183, 183, 193, 213, 218, 278, 292, 292, 369, 369, 382, 387, 416, 416]}}, "density_of_states": {"bin_width_cm-1": 25, "percent_of_modes": [0, 3, 12, 9, 9, 4, 8, 9, 9, 0, 4, 8, 1, 0, 7, 13, 5]}, "mean_frequency_cm-1": 212, "mean_frequency_by_element_cm-1": {"Mg": 243, "Cd": 100, "Si": 335, "As": 172}, "debye_temperature_of_the_mean_frequency_K": 408, "widest_gap_cm-1": 58, "branch_groups": [{"branches": 15, "range_cm-1": [0, 220], "kinetic_energy_percent": {"As": 68, "Cd": 20}}, {"branches": 3, "range_cm-1": [260, 302], "kinetic_energy_percent": {"Mg": 73, "As": 25}}, {"branches": 6, "range_cm-1": [360, 416], "kinetic_energy_percent": {"Si": 81, "As": 18}}], "zero_point_energy_meV_per_atom": 39.5, "vibrational_free_energy_meV_per_atom": {"50 K": 39, "100 K": 35, "200 K": 18, "298 K": -9, "600 K": -133, "1000 K": -357}, "vibrational_entropy_J_per_K_mol_atoms": {"50 K": 3.7, "100 K": 10.5, "200 K": 22.1, "298 K": 30.6, "600 K": 47.1, "1000 K": 59.6}, "isochoric_heat_capacity_J_per_K_mol_atoms": {"50 K": 6.6, "100 K": 13.2, "200 K": 20.0, "298 K": 22.4, "600 K": 24.3, "1000 K": 24.7}, "isochoric_specific_heat_at_298_K_J_per_g_K": 0.364, "mean_on_site_force_constant_N_per_m": {"Mg": 94, "Cd": 88, "Si": 205, "As": 166}, "rms_displacement_along_one_axis_at_298_K_Å": {"Mg": 0.115, "Cd": 0.12, "Si": 0.089, "As": 0.094}, "rms_displacement_along_one_axis_at_0_K_Å": {"Mg": 0.061, "Cd": 0.045, "Si": 0.049, "As": 0.042}, "rms_displacement_by_axis_at_298_K_Å": {"Mg": {"c": 0.125, "perpendicular to c": 0.11}, "Cd": {"c": 0.127, "perpendicular to c": 0.116}, "Si": {"c": 0.088, "perpendicular to c": 0.09}, "As": {"c": 0.1, "perpendicular to c": 0.092}}}, "structure": {"cell": {"a": 5.913, "c": 10.823}, "sites": [["Mg", "2a", 0, 0, 0], ["Cd", "2c", 0, 0.5, 0.25], ["Si", "2b", 0, 0, 0.5], ["Si", "2d", 0, 0.5, 0.75], ["As", "8g", 0.2114, 0.2535, 0.6229]], "relaxed_in": "r²SCAN", "starting_structure": "a calculated one from the Open Quantum Materials Database"}, "ground_state": {"method": "r²SCAN", "program": "dft", "energy_above_hull_meV_per_atom": 0, "magnetic_order": "none"}, "notes_on_the_results": {"notes": ["The zone's boundary is listed only where a wave doubles the cell. The softest mode there has 59% of its kinetic energy on Cd and 37% on As, and moves the atoms mostly perpendicular to c. Cd moves furthest."]}, "run_times": {"this_property": ["r²SCAN single point, 15 runs (8 atoms, 128 k-points): 15 to 41 s each on 4 vCPUs (AMD EPYC), summing to 8.2 min.", "r²SCAN single point, 44 runs (16 atoms, 64 k-points): 13 to 25 s each on 16 vCPUs (AMD EPYC), summing to 13 min.", "r²SCAN DFPT permittivity and Born charges with their ground state (8 atoms, 75 k-points, 7×7×7 k-mesh for the density and further k-points of its own for the field's response): 52 s on 16 vCPUs (AMD EPYC).", "phonopy, phonon spectrum and thermal properties from given force constants (8 atoms): 3 s on 4 vCPUs (AMD EPYC).", "phonopy, phonon density of states from given force constants (8 atoms): 3 s on 4 vCPUs (AMD EPYC).", "phonopy, phonon dispersion from given force constants (8 atoms): 2 s on 4 vCPUs (AMD EPYC).", "Together these used 4.3 vCPU-hours."]}}